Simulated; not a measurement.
{"formula": "Hg(OH)F", "space_group": "P2_12_12_1", "property": "electronic permittivity and Born charges", "method": {"name": "HSE06 perturbation theory, with the ions held, on the structure from r²SCAN", "program": "dft", "known_error": "In our tests of HSE06 on 19 crystals without moments, the electronic permittivity was typically 2% from the measured one, and at worst 35% too low, but no tested crystal was molecular or hydrogen-bonded."}, "notes": ["The indices and the reflectance, at normal incidence, hold well below the gap and above the vibrations, and the polarisability is by Clausius and Mossotti's relation. A single permittivity is a mean over directions, and the single index and the reflectance follow from the mean electronic permittivity. The principal indices are listed lowest first, and the birefringence is their spread.", "Tensors have x along a and y in the plane of a and b, and a Born tensor is that of the atom at its site's listed position, with a row for each direction of the field.", "The structure's stability wasn't tested in HSE06.", "The values leave out spin–orbit coupling.", "The remaining notes are on the crystal's structure and ground state.", "The gap in r²SCAN is typically 20 to 30% too narrow, by our tests."], "structure": {"cell": {"a": 4.945, "b": 5.969, "c": 6.921}, "sites": [["Hg", "4a", 0.2463, 0.0039, 0.1386], ["O", "4a", 0.0361, 0.9023, 0.3891], ["H", "4a", 0.1397, 0.4893, 0.1081], ["F", "4a", 0.0957, 0.392, 0.6109]], "relaxed_in": "r²SCAN", "starting_structure": "a measured one from the Crystallography Open Database"}, "values": {"electronic_permittivity": 3.12, "refractive_index": 1.77, "principal_refractive_indices": [1.697, 1.729, 1.866], "birefringence": 0.169, "reflectance_below_the_gap": 0.077, "electronic_polarisability_Å3_per_formula_unit": 5.04, "electronic_permittivity_tensor": [[2.99, 0, 0], [0, 2.88, 0], [0, 0, 3.48]], "born_charges_e": [{"site": "Hg", "mean": 2.26, "tensor": [[2.07, -0.14, -0.05], [0.01, 1.97, -0.08], [-0.41, -0.18, 2.75]]}, {"site": "O", "mean": -1.51, "tensor": [[-1.71, 0.13, -0.06], [-0.16, -1.16, 0.02], [-0.01, 0.02, -1.67]]}, {"site": "H", "mean": 0.7, "tensor": [[1.47, 0.74, -0.01], [0.41, 0.54, 0], [-0.01, 0.02, 0.1]]}, {"site": "F", "mean": -1.45, "tensor": [[-1.83, 0.02, -0.01], [0.16, -1.35, 0.03], [-0.02, 0.02, -1.18]]}]}, "ground_state": {"method": "r²SCAN", "program": "dft", "energy_above_hull_meV_per_atom": 0, "magnetic_order": "none"}, "run_times": {"this_property": ["HSE06 single point (16 atoms, 24 k-points): 37 s on 16 vCPUs (Intel Xeon).", "HSE06 DFPT permittivity and Born charges with their ground state (16 atoms, 24 k-points, further k-points of its own for the field's response): 1.7 min on 16 vCPUs (Intel Xeon).", "Together these used 37 vCPU-minutes."]}}